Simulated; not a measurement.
{"formula": "AgHfVO5", "space_group": "C2/c", "property": "spin–orbit splittings at the band edges", "method": {"name": "r²SCAN with spin–orbit coupling", "program": "dft", "known_error": "In our tests on 11 semiconductors with no atom heavier than tellurium, r²SCAN's split-off energies were typically 5% under the measured ones (in Carrier and Wei, arXiv:cond-mat/0403409), while its gaps are usually too narrow, and its spin splittings have had only one test against measurement (Sakano et al., arXiv:1205.3005)."}, "notes": ["The bands, and so the gap, were made self-consistent with spin–orbit coupling, with no atom moved.", "The crystal has an inversion, which with time reversal keeps every level twofold, so no band's spins are split.", "Coordinates of k are in the reciprocal axes of the conventional cell.", "The remaining notes are on the crystal's structure and ground state.", "r²SCAN puts Cu's and Ag's filled d levels too high, so such a compound's gap is typically 0.8 to 1.5 eV too narrow, and can close."], "structure": {"cell": {"a": 7.378, "b": 8.883, "c": 7.685, "beta": 115.1}, "sites": [["Ag", "4e", 0, 0.3214, 0.25], ["Hf", "4a", 0, 0, 0], ["V", "4e", 0, 0.6659, 0.25], ["O", "4e", 0, 0.0713, 0.25], ["O", "8f", 0.0748, 0.2202, 0.6141], ["O", "8f", 0.1947, 0.4461, 0.8965]], "relaxed_in": "r²SCAN", "starting_structure": "a calculated one from the Alexandria database"}, "values": {"r²SCAN_gap_without_the_coupling_eV": 2.26, "r²SCAN_gap_with_the_coupling_eV": 2.22, "valence_top_at": "near k = (0.47, 0.5, −0.46)", "conduction_bottom_at": "zone-boundary point k = (0, 1, 0)", "valence_spin_splitting_meV": 0, "valence_spin_splitting_coefficient_α_eV_Å": 0, "conduction_spin_splitting_meV": 0, "conduction_spin_splitting_coefficient_α_eV_Å": 0}, "ground_state": {"method": "r²SCAN", "program": "dft", "energy_above_hull_meV_per_atom": 33, "magnetic_order": "none"}, "notes_on_the_results": {"notes": ["Without the coupling, the valence edge at the zone-boundary point k = (0.5, 0.5, −0.5) has three levels within 348 meV. With it, the second pair of levels there lies 197 meV lower than the first, and the third 407 meV lower. The closest fit to one threefold level has a split-off energy of 204 meV. That doesn't count as a value, since levels so far apart may be unrelated, and fit by chance.", "Without the coupling, the conduction edge isn't a threefold level that lies clear of the other bands, so it gets no split-off energy."]}, "run_times": {"this_property": ["r²SCAN+SOC single point with band energies (16 atoms, 45 k-points, with a search for the band edges over many further k-points): 20 s on 16 vCPUs (AMD EPYC)."]}}